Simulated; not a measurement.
{"material": "amorphous Sn₀.₇Nb₀.₃O₂.₁₅ on InP", "family": "amorphous insulators on silicon, germanium and other cubic channels", "design": {"channel": "InP", "host": "Sn", "guest": "Nb", "share": 0.3, "nitrogen": 0}, "what": "one cell of amorphous Sn₀.₇Nb₀.₃O₂.₁₅", "formula": "Nb10Sn23O71", "method": "Quenched from the melt with the learned potential PET-MAD, which also gave the vibrations, and relaxed with its cell in r²SCAN (our DFT code). The gap with vibrations is from one snapshot, so its difference from the gap at rest is noisy. A gap is at Γ. It passes over one filled level for every 20 anions, and up to as many empty ones that are spread over fewer than ten atoms. The optical permittivity is from r²SCAN in VASP.", "check_against_measurements": {"summary": "This method failed its check, against internal photoemission from one group on 12 channels and photoemission from seven groups on silicon. Between channels, a change in the insulator's conduction edge over the channel's valence edge was 0.68 eV off (root mean square), where 0.5 was allowed and predicting no change gives 0.70. A change of insulator was 0.69 eV off for electrons, against 0.64, and 0.87 for holes, against 0.92. Without silica, both were about twice as far off as predicting no change. Against internal photoemission, the conduction edges of insulators other than silica lay 0.5 eV too low on silicon, on average, and 0.5 eV too high on germanium. Barriers for holes were 0.7 eV too high on average, and Al₂O₃'s and HfO₂'s on silicon 0.9 to 2.3 eV too high. Nine of the alloy channels weren't compared, SiGe among them. The channel's gap, which the barrier for electrons subtracts, is unchecked, as are the density, the permittivity and the bonds.", "properties": {}}, "caveats": ["By our own rule, a cell is partly crystallised if its cations' strongest Bragg peak is over half a perfect crystal's. Glassy ones have 0.15 to 0.4 of it, and some lie between.", "The hybrid's gaps of these glasses can miss those of real films by about 2 eV either way. Silica's is 9.9 eV against a measured 8.9 (Afanas'ev and Stesmans, 2000)."], "quench_ps": 13.8, "partly_crystallised": false, "density_g_cm3": 5.074, "optical_permittivity_zz": 3.848, "gap_ev": {"r2scan": 2.494, "hse06": 3.539, "dielectric_dependent_pbe0": 4.38, "dielectric_dependent_pbe0_with_vibrations": 4.287}, "cations": {"Nb": {"anions_around": 5.7, "median_bond_angstrom": 1.96}, "Sn": {"anions_around": 5.348, "median_bond_angstrom": 2.036}}, "largest_force_left_ev_angstrom": 0.028, "structure_from_learned_potential": {"lattice_angstrom": [[11.655, 0.0, 0.0], [0.0, 11.655, 0.0], [0.0, 0.0, 11.655]], "sites_fractional": [["Nb", 0.3935, 0.506, 0.6198], ["O", 0.3245, 0.9023, 0.8807], ["O", 0.5795, 0.989, 0.8326], ["Nb", 0.4865, 0.2477, 0.0783], ["O", 0.2596, 0.7266, 0.3124], ["O", 0.392, 0.9091, 0.3651], ["O", 0.9778, 0.0493, 0.5514], ["O", 0.9496, 0.5704, 0.8341], ["O", 0.6414, 0.2368, 0.1273], ["O", 0.4523, 0.8469, 0.1116], ["O", 0.781, 0.7067, 0.8383], ["O", 0.1777, 0.8547, 0.5163], ["O", 0.1462, 0.0358, 0.3505], ["O", 0.1088, 0.8825, 0.7261], ["Sn", 0.1688, 0.21, 0.3771], ["Nb", 0.2507, 0.5859, 0.9176], ["O", 0.6413, 0.5704, 0.9677], ["O", 0.0165, 0.1095, 0.7915], ["Nb", 0.4016, 0.4052, 0.3218], ["Sn", 0.9029, 0.6689, 0.707], ["O", 0.367, 0.7727, 0.6779], ["Nb", 0.3334, 0.1954, 0.6367], ["Sn", 0.864, 0.0223, 0.035], ["O", 0.9025, 0.4297, 0.0177], ["O", 0.3349, 0.5206, 0.2347], ["O", 0.7357, 0.0074, 0.1438], ["O", 0.029, 0.9834, 0.986], ["Sn", 0.6871, 0.13, 0.2487], ["O", 0.3661, 0.5234, 0.7966], ["O", 0.0348, 0.7032, 0.603], ["O", 0.2507, 0.1051, 0.7374], ["O", 0.1599, 0.2144, 0.5541], ["Sn", 0.4603, 0.8719, 0.77], ["Sn", 0.3499, 0.9632, 0.0376], ["O", 0.591, 0.8426, 0.4384], ["Sn", 0.5471, 0.7102, 0.0351], ["O", 0.7086, 0.2504, 0.6735], ["O", 0.1886, 0.2025, 0.1897], ["Sn", 0.6052, 0.1091, 0.7095], ["Nb", 0.8129, 0.5722, 0.9305], ["O", 0.7983, 0.9051, 0.9341], ["Nb", 0.7262, 0.881, 0.7953], ["Sn", 0.1451, 0.0092, 0.8389], ["Sn", 0.0042, 0.8809, 0.5722], ["O", 0.6212, 0.1132, 0.5304], ["O", 0.3687, 0.1357, 0.4847], ["Sn", 0.5096, 0.4799, 0.8891], ["O", 0.4688, 0.9948, 0.6405], ["O", 0.1722, 0.4523, 0.9388], ["Sn", 0.1176, 0.0612, 0.1196], ["Sn", 0.9583, 0.0482, 0.3685], ["Sn", 0.4912, 0.0081, 0.4708], ["Sn", 0.9444, 0.5217, 0.1657], ["O", 0.2089, 0.6618, 0.0534], ["O", 0.4565, 0.0945, 0.0523], ["O", 0.4211, 0.5981, 0.9897], ["O", 0.8589, 0.8316, 0.6702], ["O", 0.9604, 0.0444, 0.1864], ["O", 0.4997, 0.6174, 0.5735], ["O", 0.1771, 0.6669, 0.8079], ["O", 0.8231, 0.4606, 0.2657], ["O", 0.0042, 0.2117, 0.3511], ["O", 0.8924, 0.2581, 0.5422], ["O", 0.3472, 0.3369, 0.0448], ["O", 0.2312, 0.9377, 0.1656], ["O", 0.685, 0.279, 0.352], ["O", 0.4498, 0.4292, 0.4729], ["Sn", 0.2055, 0.741, 0.652], ["O", 0.1069, 0.4493, 0.1724], ["O", 0.5607, 0.0261, 0.3046], ["O", 0.2268, 0.0787, 0.9815], ["O", 0.5433, 0.3272, 0.9472], ["O", 0.2637, 0.5862, 0.587], ["O", 0.8353, 0.1741, 0.9523], ["O", 0.5555, 0.4603, 0.7245], ["O", 0.5628, 0.467, 0.2655], ["O", 0.2577, 0.3486, 0.3687], ["O", 0.7928, 0.0983, 0.3843], ["O", 0.6195, 0.8115, 0.6763], ["O", 0.5683, 0.7888, 0.887], ["O", 0.0519, 0.2503, 0.998], ["O", 0.7088, 0.398, 0.5141], ["Nb", 0.691, 0.4652, 0.3525], ["Sn", 0.19, 0.6103, 0.2156], ["O", 0.7759, 0.4199, 0.8465], ["O", 0.9671, 0.3212, 0.758], ["O", 0.6151, 0.7245, 0.1908], ["O", 0.7564, 0.0189, 0.7198], ["Sn", 0.7152, 0.4259, 0.686], ["O", 0.445, 0.271, 0.2407], ["Sn", 0.0159, 0.1917, 0.6447], ["Sn", 0.1828, 0.3343, 0.0706], ["Sn", 0.5354, 0.8524, 0.2702], ["Nb", 0.7453, 0.2264, 0.5004], ["O", 0.693, 0.6135, 0.412], ["O", 0.8544, 0.6346, 0.0694], ["O", 0.0275, 0.6404, 0.2516], ["O", 0.3189, 0.3545, 0.6416], ["Nb", 0.9236, 0.299, 0.91], ["O", 0.9624, 0.8815, 0.4032], ["O", 0.4711, 0.2114, 0.7191], ["Sn", 0.6365, 0.7067, 0.5435], ["Sn", 0.222, 0.8823, 0.3502], ["O", 0.7654, 0.5909, 0.634]]}, "structure_after_r2scan": {"lattice_angstrom": [[11.781, 0.099, 0.065], [0.099, 11.62, 0.123], [0.065, 0.123, 11.466]], "sites_fractional": [["Nb", 0.394, 0.5081, 0.6187], ["O", 0.3278, 0.8961, 0.8828], ["O", 0.5759, 0.9846, 0.8327], ["Nb", 0.486, 0.2448, 0.0773], ["O", 0.2478, 0.7248, 0.3194], ["O", 0.3935, 0.9087, 0.3634], ["O", 0.9811, 0.0554, 0.5581], ["O", 0.9472, 0.5662, 0.8329], ["O", 0.6417, 0.2311, 0.1186], ["O", 0.4513, 0.8454, 0.1151], ["O", 0.7785, 0.7016, 0.8378], ["O", 0.1792, 0.8589, 0.5192], ["O", 0.1487, 0.0371, 0.3577], ["O", 0.1054, 0.8858, 0.7302], ["Sn", 0.1798, 0.2081, 0.3778], ["Nb", 0.2493, 0.5845, 0.9189], ["O", 0.6391, 0.5649, 0.9717], ["O", 0.0198, 0.128, 0.7982], ["Nb", 0.4035, 0.4076, 0.319], ["Sn", 0.9014, 0.6677, 0.7041], ["O", 0.3662, 0.7669, 0.6836], ["Nb", 0.3318, 0.198, 0.6363], ["Sn", 0.8677, 0.0155, 0.0383], ["O", 0.9103, 0.4204, 0.0164], ["O", 0.3343, 0.5269, 0.2347], ["O", 0.742, 0.0016, 0.1511], ["O", 0.0312, 0.9798, 0.9864], ["Sn", 0.6892, 0.1307, 0.2474], ["O", 0.3652, 0.5218, 0.7978], ["O", 0.0362, 0.7063, 0.6045], ["O", 0.2496, 0.104, 0.7356], ["O", 0.1602, 0.2238, 0.5552], ["Sn", 0.4608, 0.8675, 0.7691], ["Sn", 0.3482, 0.9617, 0.0375], ["O", 0.5933, 0.8451, 0.4369], ["Sn", 0.5453, 0.7051, 0.0395], ["O", 0.7035, 0.249, 0.674], ["O", 0.2002, 0.1986, 0.1897], ["Sn", 0.6019, 0.1063, 0.7077], ["Nb", 0.8111, 0.5629, 0.9303], ["O", 0.7993, 0.9042, 0.9348], ["Nb", 0.723, 0.8753, 0.7989], ["Sn", 0.1412, 0.0122, 0.8379], ["Sn", 0.0045, 0.8847, 0.5763], ["O", 0.6174, 0.1136, 0.5265], ["O", 0.3619, 0.1401, 0.478], ["Sn", 0.5082, 0.4813, 0.8911], ["O", 0.4634, 0.9938, 0.638], ["O", 0.1694, 0.4512, 0.9383], ["Sn", 0.1166, 0.0703, 0.1139], ["Sn", 0.9638, 0.0573, 0.3713], ["Sn", 0.4873, 0.0121, 0.4669], ["Sn", 0.9468, 0.5137, 0.167], ["O", 0.2061, 0.6607, 0.0554], ["O", 0.4504, 0.0932, 0.0547], ["O", 0.4195, 0.6007, 0.9899], ["O", 0.8584, 0.8327, 0.6726], ["O", 0.9636, 0.0522, 0.1872], ["O", 0.4973, 0.619, 0.564], ["O", 0.1738, 0.6678, 0.8098], ["O", 0.8237, 0.4517, 0.2651], ["O", 0.0151, 0.2187, 0.3526], ["O", 0.886, 0.2613, 0.5392], ["O", 0.3509, 0.3452, 0.0449], ["O", 0.2271, 0.9402, 0.1659], ["O", 0.6784, 0.2803, 0.3494], ["O", 0.4481, 0.4265, 0.4729], ["Sn", 0.2062, 0.7423, 0.6524], ["O", 0.1083, 0.4452, 0.1776], ["O", 0.5599, 0.0301, 0.3003], ["O", 0.2276, 0.078, 0.9758], ["O", 0.5405, 0.3241, 0.9412], ["O", 0.2646, 0.5887, 0.5852], ["O", 0.8443, 0.1717, 0.9574], ["O", 0.5581, 0.467, 0.7249], ["O", 0.5618, 0.4719, 0.2595], ["O", 0.2595, 0.3514, 0.3614], ["O", 0.797, 0.105, 0.3831], ["O", 0.6187, 0.8067, 0.6761], ["O", 0.5697, 0.7856, 0.8892], ["O", 0.062, 0.2414, 0.0062], ["O", 0.7027, 0.399, 0.5123], ["Nb", 0.6888, 0.466, 0.3475], ["Sn", 0.1849, 0.6094, 0.2205], ["O", 0.7753, 0.4136, 0.8488], ["O", 0.9645, 0.3312, 0.7523], ["O", 0.6194, 0.7256, 0.1914], ["O", 0.7501, 0.0147, 0.7166], ["Sn", 0.7159, 0.4245, 0.6866], ["O", 0.4497, 0.2712, 0.2411], ["Sn", 0.0147, 0.2028, 0.6409], ["Sn", 0.1882, 0.335, 0.073], ["Sn", 0.541, 0.8561, 0.2686], ["Nb", 0.7411, 0.2277, 0.4993], ["O", 0.6929, 0.6134, 0.4073], ["O", 0.8503, 0.6229, 0.0709], ["O", 0.0218, 0.6357, 0.2517], ["O", 0.3169, 0.3567, 0.6444], ["Nb", 0.9352, 0.2913, 0.9095], ["O", 0.9616, 0.8897, 0.4074], ["O", 0.4688, 0.2095, 0.7167], ["Sn", 0.6358, 0.7047, 0.5412], ["Sn", 0.2258, 0.8843, 0.3493], ["O", 0.7676, 0.5893, 0.6301]]}, "run_times": ["r²SCAN and HSE06 on the channel's crystal in our DFT code (8 atoms): 28 s on 16 vCPUs (AMD EPYC).", "melt, quench and vibrations of the glass with PET-MAD, 6 runs (104 atoms): 2,108 to 2,240 s each on 4 vCPUs (AMD EPYC).", "r²SCAN relaxation of the glass in our DFT code, 6 runs (104 atoms): 143 to 1,644 s each on 16 vCPUs (AMD EPYC, Intel Xeon).", "levels of the glass in our DFT code, once with HSE06 and twice with dielectric-dependent PBE0, 6 runs (104 atoms): 312 to 938 s each on 16 vCPUs (AMD EPYC, Intel Xeon).", "melt and quench of the insulator on the channel with PET-MAD, 10 runs (248 atoms): 744 to 1,378 s each on 16 vCPUs (AMD EPYC, Intel Xeon).", "r²SCAN relaxation of the stack in our DFT code, 10 runs (248 atoms): 224 to 443 s each on 16 vCPUs (AMD EPYC, Intel Xeon)."]}